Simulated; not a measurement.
{"formula": "LiCrO3F", "space_group": "C2/m", "property": "effective masses", "method": {"name": "r²SCAN without spin–orbit coupling or phonons, as the bare bands' conductivity masses, averaged over each edge's carriers at 300 K", "program": "The DFT code and BoltzTraP2 26.3.1"}, "notes": ["The layers lie in the ab plane.", "A carrier's mass is the harmonic mean over directions.", "The distance to the next band is the least at one k-point, among the states within 0.1 eV of the edge.", "Values are capped at 50 mₑ. A heavier mass is only rough, and the interpolation's noise can make it far too light.", "Coordinates of k are in the reciprocal axes of the conventional cell.", "The remaining notes are on the crystal's structure and ground state.", "In a chromate or an alkali metal's vanadate, the gap in r²SCAN can be too wide, as four were by 15 to 23% in our tests."], "caution": "Some of these results are doubtful; see the notes after them.", "structure": {"cell": {"a": 8.565, "b": 7.794, "c": 4.904, "beta": 89.67}, "sites": [["Li", "4g", 0, 0.1825, 0], ["Cr", "4i", 0.2864, 0, 0.3303], ["O", "4i", 0.1104, 0, 0.2096], ["O", "8j", 0.1227, 0.332, 0.7652], ["F", "4i", 0.2783, 0, 0.6828]], "relaxed_in": "r²SCAN", "starting_structure": "a calculated one from the Open Quantum Materials Database"}, "values": {"electron_mass_mₑ": 3.8, "electron_masses_by_direction_mₑ": {"at 14° from [101]": 3.5, "along b": 3.6, "at 16° from [10−1]": 4.5}, "electron_mass_within_layers_mₑ": 3.7, "electron_density_of_states_mass_mₑ": 3.6, "effective_density_of_conduction_states_at_300_K_per_cm3": 1.7e+20, "conduction_bottom_at": "zone-boundary point k = (0, 0, 0.5)", "distance_to_the_next_conduction_band_eV": 0.05, "hole_mass_mₑ": 11, "hole_masses_by_direction_mₑ": {"along b": 6.0, "at 6° from a": 11, "at 6° from the normal to the ab plane": "over 50"}, "hole_mass_within_layers_mₑ": 7.9, "hole_density_of_states_mass_mₑ": 11, "effective_density_of_valence_states_at_300_K_per_cm3": 9.4e+20, "valence_top_at": "Γ", "distance_to_the_next_valence_band_eV": 0.11}, "ground_state": {"method": "r²SCAN", "program": "dft", "energy_above_hull_meV_per_atom": 52, "magnetic_order": "none"}, "notes_on_the_results": {"notes": ["Holes, whose edge lies at Γ: 6.05 mₑ along b, 11.2 at 6° from a and 60 at 6° from the normal to the ab plane, with a harmonic mean of 11.1. Within the layers the mass runs from 6.05 mₑ along b to 11.3 along a, with a harmonic mean of 7.88. Their density-of-states mass, with all bands and valleys, is 11.2 mₑ. At the edge's own wavevector, the next band lies 0.24 eV lower. Among the states within 0.1 eV of the edge, that vertical distance falls to about 0.11 eV.", "The remaining notes are on the crystal's structure and ground state.", "The crystal's relaxation moved far from the starting structure."], "on_the_method": {"known_error": "We have no test on bands as narrow as its electrons' and holes', whose masses depend strongly on the functional, and whose real carriers often hop as small polarons."}}, "run_times": {"this_property": ["r²SCAN single point with band energies (12 atoms, 54 k-points, bands at 97 k-points): 13 s on 4 vCPUs (Intel Xeon).", "r²SCAN single point with band energies, 3 runs (12 atoms, 54 k-points): from 12 s to 25 s (both of those: bands at 320 k-points) on 16 vCPUs (Intel Xeon), summing to 57 s.", "BoltzTraP2, band interpolation and Boltzmann transport (12 atoms, 6 bands, 349 irreducible k-points): 6 s on 4 vCPUs (AMD EPYC).", "Together these used 16 vCPU-minutes."]}}